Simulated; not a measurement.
{"formula": "AgSe4", "space_group": "P2_1/c", "property": "orbital make-up of the electronic states", "method": {"name": "r²SCAN+rVV10, with Löwdin's projections of the states", "program": "our DFT code", "known_error": "In our tests on 61 crystals, our DFT code and VASP agreed within 0.05 eV on a centre and 1 point on a share nine times in ten, but another choice of orbitals often changes a share by 10 to 60% of itself, and typically moves a centre by 0.1 eV, or by 0.3 for an early metal's d and 0.7 for a metal's p."}, "notes": ["Our DFT code projects the states on free atoms' orbitals, made orthogonal by Löwdin's method, and our own script averages over energy, so counts and shares are approximate.", "A shell's centre is the mean energy of the middle 80% of its filled states, over all its element's atoms, and its marks are the means around their 10% and 90% points. Its count includes its share of the bonds, so a formally empty shell has one too.", "Energies are from the Fermi level, and states are counted down to −12 eV, or −17 for Se 4p. A shell may have gaps between its marks, so its centre is a mean and needn't be a level. Weight in a distant band can pull a mark far out, and the centre too.", "Densities of states are of both spins, and are converged to about 5%, except beside narrow peaks and in dips. Those at the Fermi level are averaged over about 0.1 eV, so beside a steep edge they take in its tail.", "The rest of the states lies in shells that aren't named, such as most elements' outer s, or in no orbital, as between the atoms. Most metals' empty p shells aren't projected on, so their neighbours' counts and shares take in part of that weight.", "These states are calculated without spin–orbit coupling, which would split Se 4p."], "values": {"filled_shells": {"Ag 4d": {"electrons_per_atom": 9.7, "centre_eV": -4.33, "lower_mark_eV": -5.5, "upper_mark_eV": -2.9}, "Se 4p": {"electrons_per_atom": 4.2, "centre_eV": -3.35, "lower_mark_eV": -6.9, "upper_mark_eV": -0.9}}, "states_at_the_fermi_level_per_eV_per_atom": 0.23, "mean_states_per_eV_per_atom_in_ranges_from_the_fermi_level": {"−1.5 to 0 eV": 0.56, "−0.3 to 0 eV": 0.27, "0 to 0.3 eV": 0.23, "0 to 1.5 eV": 0.37}, "shares_at_the_fermi_level_percent": {"Se 4p": 87, "Ag 4d": 7, "the rest": 6}, "states_at_the_fermi_level_per_eV_per_atom_of_its_element": {"Ag 4d": 0.076, "Se 4p": 0.25}}, "structure": {"cell": {"a": 5.466, "b": 6.273, "c": 7.883, "beta": 113.75}, "sites": [["Ag", "2a", 0, 0, 0], ["Se", "4e", 0.2798, 0.1455, 0.5972], ["Se", "4e", 0.2838, 0.7069, 0.8123]], "relaxed_in": "r²SCAN+rVV10", "starting_structure": "a calculated one from the Alexandria database"}, "ground_state": {"method": "r²SCAN+rVV10", "program": "our DFT code", "energy_above_hull_meV_per_atom": 93, "magnetic_order": "none"}, "notes_on_the_results": {"notes": ["Within 1.5 eV of the Fermi level the density of states, per eV and atom and averaged over about 0.1 eV, is highest (0.92) at −1.40 eV. It stays above half of that from −2.83 to −0.68 eV, which reaches beyond those 1.5 eV. Within 1.5 eV of the Fermi level it is lowest (0.18) at +0.70 eV."]}, "run_times": {"this_property": ["Our DFT code, r²SCAN+rVV10 single point with density of states (10 atoms, 210 k-points, 1,287-point k-mesh for the density of states): 63 s on 16 vCPUs (Intel Xeon)."]}}